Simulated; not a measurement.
{"formula": "SrAgAl", "space_group": "P2_1/c", "property": "Bader charges", "method": {"name": "r²SCAN, with Bader's analysis of the density", "program": "our DFT code", "known_error": "In our tests on over 100 crystals, our DFT code's and VASP's mean charges of an element differed by 0.01 e in the median, and by about 0.3 e at most, in perchlorates, where our DFT code's match a calculation with all the electrons."}, "notes": ["A Bader charge is not an oxidation state: in a salt it's usually smaller, and in an alloy it also counts how the atoms share the space.", "Our own script averages the atoms' charges, and gives any maximum of the density on a bond between two like atoms of a non-metal or metalloid to those atoms.", "Electrons between the atoms, as in an electride, count as an atom's unless the density has a maximum there."], "values": {"mean_charges_e": {"Sr": 1.34, "Ag": -1.52, "Al": 0.18}, "mean_basin_volumes_Å3": {"Sr": 21.0, "Ag": 33.5, "Al": 23.1}}, "structure": {"cell": {"a": 6.389, "b": 6.577, "c": 8.333, "beta": 117.75}, "sites": [["Sr", "4e", 0.2117, 0.1392, 0.3899], ["Ag", "4e", 0.382, 0.6025, 0.3062], ["Al", "4e", 0.2266, 0.624, 0.5515]], "relaxed_in": "r²SCAN", "starting_structure": "a calculated one from the Alexandria database"}, "ground_state": {"method": "r²SCAN", "program": "our DFT code", "energy_above_hull_meV_per_atom": 19, "magnetic_order": "none"}, "run_times": {"this_property": ["Our DFT code, r²SCAN single point with Bader charges (12 atoms, 300 k-points): 17 s on 16 vCPUs (AMD EPYC)."]}}